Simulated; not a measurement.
{"series": "Guests put into the same voids of amorphous Ni₅₅W₄₅, in which only the guest changes", "guest": "Sn", "host": "amorphous Ni₅₅W₄₅", "what": "One extra Sn atom, put in turn into each cell's roomiest void and the roomiest that lies 4.5 Å or more from that, and the lowest way that was found out of the place in which it comes to rest. That can be the site of a host atom, which it has pushed away. These are single hops, often uphill or with neighbours moving too, and not a path across the film.", "method": "Plane-wave PAW DFT in our DFT code, in neutral cells at the host's own lattice, with a Gaussian smearing of 0.1 eV and no vibrational terms. r²SCAN relaxed the atoms to about 0.025 eV/Å, and ran climbing-image elastic bands to 0.06, at the one k-point (¼, ¼, ¼) and without the program's default test that a top has only one unstable direction. Its energies are single points with a search for lower electronic states, on a shifted 2×2×2 mesh, with a smooth cutoff centred on 510 eV, and are extrapolated to no smearing. PBEsol and RPBE have the same structures, scaled to the host's volume in that functional, with no relaxation or search of their own, so a very low barrier can come out negative. They start from r²SCAN's state, or for a foreign guest from V to Ni afresh, with a moment on it.", "search": "The learned potential PET-MAD-S 1.6 let the guest fall, up to six times, to any lower state that it found within 2 Å or behind a barrier under 0.3 eV. It then pulled it in up to 16 directions until it rested in a well 2 Å or more away, and relaxed up to six of those paths. r²SCAN ran up to four of the lowest. From r²SCAN's start, another learned potential then made bands to up to 32 points around the guest, and r²SCAN ran up to three of the lowest. Where r²SCAN met a lower start, both searches proposed again from there, for up to six rounds in all. r²SCAN's lowest band from the last start that moves the guest 1.8 Å or more is given, with any that ends in a well preferred. In 2 of the voids a like guest's result pointed to a much lower path or site, so its path, or its whole structure with this guest in its place, was tried too, with more rounds from any lower start. ", "definitions": "The solution energy is the cell's with the guest, less the host's and that of an atom of the guest's element. Where the host relaxed to a lower state once the guest was taken out, that state is the reference (host_settled_by_eV). The barrier is the path's top over its start, and the top over the element is the sum of those two. Any settling of the glass along the path counts in its top and end. An element's reference is its crystal, relaxed in each functional: white (β) Sn. A rate is (kT/h) exp(−barrier/kT), with that prefactor assumed, for a guest that is already at the start. It ignores the hop back, and so is no rate of diffusion. Neighbours lie within 0.45 Å of the sum of the two covalent radii. Charges and volumes are Bader's, and are null where the program warned of unstable basins at or beside the guest, and for Be, whose charges proved erratic. Moments are Hirshfeld's, and in a host that is otherwise no magnet a small one on the cell alone may be an artefact. atoms_near lists those within 3.6 Å of the guest, by their x, y and z from it in Å. band is at the one k-point, and gives each image's distance of the guest from its start in Å, and its energy in eV. Of the other bands, an unfinished one was usually stopped as too high, so its top is no saddle, and one to no well ends under 0.05 eV below its top. band's_warnings are the program's own codes. estimated_change_at_a_relaxed_volume_eV comes from the pressures and the bulk modulus, and isn't included in any value.", "lab_check": "This missed its check. In 16 scored cases in glasses of metals alone, the main method's mean barrier was on average 48% from the measured activation energy of diffusion (Hahn et al., 1987; Dörner and Mehrer, 1991; Sharma et al., 1994; Faupel et al., 2003; Rigoni et al., 2024), and too low in all, where our mark was 20%. So these single hops' barriers and rates shouldn't be taken for those of long-range diffusion. Changes between guests in one glass were off by a mean of 0.18 eV, or 65% of their measured size, and 8 of the 8 over 0.3 eV had the right sign. Ag's mean barrier in CuZr was 32% over a doubtful measurement that we had set aside beforehand. No solution energy was checked.", "known_errors": "Sites differ, so in nitrides and carbides a case's mean solution energy has a standard error of about 0.24 eV (34% of its typical size), and its mean barrier one of 0.23 eV (18%). In other hosts those are 0.16 eV (26%) and 0.18 eV (16%). A missed path leaves a barrier too high, and a missed site leaves a solution energy too high and usually its barrier too low. A settling of the glass that no run exposed counts as binding, and leaves a solution energy too low. The later rounds of the search lowered the first round's top by over 0.1 eV in 161 of 791 voids. In 5% of hops the motion across the top is chiefly the host's, so the barrier of the guest's own step may differ. In 15 cases, a search twice as hard from another seed moved 90 solution energies by a mean of 0.24 eV (31% of their mean size): 22 down and 14 up by over 0.1 eV, and at worst by 2.0. It moved 88 barriers by a mean of 0.29 eV (22% of their mean size): 22 down and 24 up by over 0.1 eV, and at worst by 2.5. It moved those 15 cases' mean barriers by a mean of 0.16 eV (12% of their mean size). Going from the one k-point to the mesh moved 1309 barriers of voids and vacancies by a mean of 0.05 eV (5% of their mean size), and a 3×3×3 mesh then moved 16 voids' barriers by a mean of 0.02 eV (1% of their mean size). VASP's r²SCAN, on the same structures, differed from 23 barriers by a mean of 0.005 eV (0.5% of their mean size). The test of a top's order left 13 voids' barriers unchanged, 12 of them in metallic glasses. Three more, in trial cells of nitrides, gave no comparison, as the repeat found a lower start. No larger cell was tried.", "the_host": {"cells": "3 periodic cells with no surface, chosen from four or five for a low energy and no strong Bragg peak, though so small a cell can be partly ordered or demixed. Learned potentials quenched them from the melt (NEP89, under 1 GPa, at about 2 and 30 K/ps; PET-MAD-S 1.6 at about 60 K/ps). The learned PET-MAD-S 1.6 annealed each briefly and kept whichever of 520 or more local disturbances, swaps of unlike atoms among them, lowered it, and r²SCAN relaxed it to about zero stress. Such a glass can still settle further, and a deposited film can be more porous, less pure or crystalline.", "atoms_in_a_cell": {"Ni": 55, "W": 45}, "in_r²SCAN_without_spin": {"density_g_cm3": 14.75, "one_cell's_rough_bulk_modulus_GPa": 280, "states_at_the_Fermi_level_per_eV_and_atom": 0.85, "mean_Bader_charges_e": {"Ni": -0.38, "W": 0.46}}}, "over_the_voids": {"solution_energy_eV": {"count": 6, "mean": {"r²SCAN": 0.33, "PBEsol": 0.29, "RPBE": 0.49}, "r²SCAN's_range": [-0.11, 0.87], "r²SCAN's_standard_error": 0.15, "methods'_agreement_beyond_0.05_eV": {"on_each_member's_sign": {"agree": 4, "disagree": 2}, "on_each_pair's_order": {"agree": 14, "disagree": 0, "too_close_to_tell": 1}}}, "barrier_eV": {"count": 6, "mean": {"r²SCAN": 2.13, "PBEsol": 2.13, "RPBE": 1.92}, "r²SCAN's_range": [1.32, 2.85], "r²SCAN's_standard_error": 0.26, "methods'_agreement_beyond_0.05_eV": {"on_each_member's_sign": {"agree": 6, "disagree": 0}, "on_each_pair's_order": {"agree": 13, "disagree": 0, "too_close_to_tell": 2}}}, "top_over_the_element_eV": {"count": 6, "mean": {"r²SCAN": 2.46, "PBEsol": 2.43, "RPBE": 2.4}, "r²SCAN's_range": [1.65, 2.96], "r²SCAN's_standard_error": 0.2, "methods'_agreement_beyond_0.05_eV": {"on_each_member's_sign": {"agree": 6, "disagree": 0}, "on_each_pair's_order": {"agree": 14, "disagree": 0, "too_close_to_tell": 1}}}}, "voids": [{"cell": 1, "took_the_site_of_a_host_atom": "Ni", "solution_energy_eV": {"r²SCAN": 0.01, "PBEsol": -0.1, "RPBE": 0.15}, "barrier_eV": {"r²SCAN": 2.37, "PBEsol": 2.41, "RPBE": 2.3}, "top_over_the_element_eV": {"r²SCAN": 2.38, "PBEsol": 2.31, "RPBE": 2.45}, "end_over_start_eV": {"r²SCAN": 0.2, "PBEsol": 0.22, "RPBE": 0.15}, "log10_of_the_hop's_rate_per_s": {"100 °C": {"r²SCAN": -19.1, "PBEsol": -19.6, "RPBE": -18.1, "spread": 1.5}, "400 °C": {"r²SCAN": -4.6, "PBEsol": -4.9, "RPBE": -4.0, "spread": 0.9}}, "in_r²SCAN": {"start's_distance_from_the_void_Å": 1.9, "at_the_start": {"neighbours": {"Ni": {"count": 7, "shortest_Å": 2.52, "mean_Å": 2.81}, "W": {"count": 8, "shortest_Å": 2.73, "mean_Å": 3.03}}, "charge_e": 0.26, "volume_Å³": 16.6, "moment_μB": 0.0}, "host_atoms_displaced_over_1_Å_at_the_start": {"Ni": 5}, "rise_in_the_cell's_pressure_on_insertion_GPa": 3.78, "estimated_change_at_a_relaxed_volume_eV": {"solution_energy": -0.21, "barrier": -0.1}, "at_the_top": {"neighbours": {"Ni": {"count": 6, "shortest_Å": 2.34, "mean_Å": 2.52}, "W": {"count": 6, "shortest_Å": 2.83, "mean_Å": 3.0}}, "charge_e": 0.37, "volume_Å³": 15.5, "moment_μB": 0.0, "atoms_near": "Ni 1.21 0.89 -1.80; Ni -0.31 -1.26 1.97; Ni -2.04 -1.39 -0.34; Ni -0.90 2.24 -0.70; Ni 1.93 -1.60 0.85; Ni 2.75 0.24 -0.25; W -0.78 1.31 2.38; W -1.39 0.18 -2.51; W -0.11 -2.89 -0.45; W 1.41 2.55 0.36; W 2.02 0.66 2.23; Ni -2.62 -0.30 1.76; Ni 0.93 -1.28 -2.76; W -3.26 0.77 -0.41"}, "moving_most_across_the_top": "W, 2.9 Å from the guest", "at_the_end": {"neighbours": {"Ni": {"count": 9, "shortest_Å": 2.49, "mean_Å": 2.59}, "W": {"count": 4, "shortest_Å": 2.99, "mean_Å": 3.11}}, "charge_e": 0.54, "volume_Å³": 15.4, "moment_μB": 0.0}, "jump_Å": 3.1, "neighbours_left_behind": 10, "other_atoms_that_moved_over_1_Å": ["W 2.8", "Ni 2.8", "W 2.6"], "band": [[0.0, 0.0], [0.5, 0.38], [0.7, 1.48], [1.1, 1.68], [1.4, 2.02], [1.6, 2.43], [1.7, 2.08], [1.9, 1.29], [2.5, 0.84], [3.1, 0.26], [3.1, 0.18]], "other_bands'_tops_eV": ["2.43", "4.05 (unfinished)", "4.62 (unfinished)", "5.32 (unfinished)"], "moved_with_spin": false, "rise_in_the_cell's_pressure_from_start_to_top_GPa": 0.8}}, {"cell": 1, "took_the_site_of_a_host_atom": "W", "solution_energy_eV": {"r²SCAN": 0.43, "PBEsol": 0.33, "RPBE": 0.59}, "barrier_eV": {"r²SCAN": 2.53, "PBEsol": 2.57, "RPBE": 2.36}, "top_over_the_element_eV": {"r²SCAN": 2.96, "PBEsol": 2.9, "RPBE": 2.95}, "end_over_start_eV": {"r²SCAN": 2.45, "PBEsol": 2.52, "RPBE": 2.34}, "log10_of_the_hop's_rate_per_s": {"100 °C": {"r²SCAN": -21.3, "PBEsol": -21.8, "RPBE": -19.0, "spread": 2.8}, "400 °C": {"r²SCAN": -5.8, "PBEsol": -6.1, "RPBE": -4.5, "spread": 1.6}}, "in_r²SCAN": {"start's_distance_from_the_void_Å": 2.2, "at_the_start": {"neighbours": {"Ni": {"count": 5, "shortest_Å": 2.51, "mean_Å": 2.68}, "W": {"count": 7, "shortest_Å": 2.75, "mean_Å": 2.89}}, "charge_e": 0.05, "volume_Å³": 17.0, "moment_μB": 0.0, "atoms_near": "Ni -1.66 0.82 -1.69; Ni 1.71 -0.07 1.98; Ni 0.15 1.91 1.85; Ni -0.01 2.71 -0.48; W -2.34 -1.36 -0.51; W 2.37 1.39 -0.25; W 0.20 -2.35 1.50; W 2.40 -1.45 -0.32; W -2.43 1.08 1.07; Ni -0.66 -0.28 2.79; W 0.66 1.46 -2.54; Ni -0.34 -0.82 -3.07; W -0.17 -2.80 -1.62"}, "host_atoms_displaced_over_1_Å_at_the_start": {"Ni": 2, "W": 3}, "rise_in_the_cell's_pressure_on_insertion_GPa": 3.91, "estimated_change_at_a_relaxed_volume_eV": {"solution_energy": -0.23, "barrier": -0.25}, "at_the_top": {"neighbours": {"Ni": {"count": 3, "shortest_Å": 2.42, "mean_Å": 2.55}, "W": {"count": 6, "shortest_Å": 2.67, "mean_Å": 2.92}}, "charge_e": 0.13, "volume_Å³": 18.4, "moment_μB": 0.0, "atoms_near": "Ni -0.87 1.91 1.21; Ni -1.48 -0.54 1.94; W 1.78 1.31 -1.50; W 1.51 -1.79 -1.36; W -0.71 -2.58 0.50; Ni -0.93 2.26 -1.22; W -2.89 0.58 0.02; Ni 0.27 0.86 2.97; W 1.59 2.58 0.87; W 3.12 -0.89 0.64; W 0.68 -1.81 2.91; Ni -2.37 0.52 -2.54"}, "moving_most_across_the_top": "the guest", "at_the_end": {"neighbours": {"Ni": {"count": 4, "shortest_Å": 2.46, "mean_Å": 2.64}, "W": {"count": 7, "shortest_Å": 2.74, "mean_Å": 2.91}}, "charge_e": 0.11, "volume_Å³": 17.4, "moment_μB": 0.0}, "jump_Å": 2.27, "neighbours_left_behind": 7, "other_atoms_that_moved_over_1_Å": ["Ni 3.1"], "band": [[0.0, 0.0], [0.1, 0.11], [0.1, 0.98], [0.1, 1.93], [0.1, 2.44], [0.1, 2.05], [0.1, 1.95], [0.6, 2.27], [1.3, 2.55], [1.8, 2.47], [2.3, 2.38]], "other_bands'_tops_eV": ["4.83"], "proposed_paths_that_gave_no_band": 1, "moved_with_spin": false, "rise_in_the_cell's_pressure_from_start_to_top_GPa": 1.8}}, {"cell": 2, "took_the_site_of_a_host_atom": "Ni", "solution_energy_eV": {"r²SCAN": -0.11, "PBEsol": -0.13, "RPBE": 0.1}, "barrier_eV": {"r²SCAN": 2.85, "PBEsol": 2.8, "RPBE": 2.4}, "top_over_the_element_eV": {"r²SCAN": 2.74, "PBEsol": 2.67, "RPBE": 2.5}, "end_over_start_eV": {"r²SCAN": 1.45, "PBEsol": 1.46, "RPBE": 1.09}, "log10_of_the_hop's_rate_per_s": {"100 °C": {"r²SCAN": -25.6, "PBEsol": -24.9, "RPBE": -19.5, "spread": 6.1}, "400 °C": {"r²SCAN": -8.2, "PBEsol": -7.8, "RPBE": -4.8, "spread": 3.4}}, "in_r²SCAN": {"start's_distance_from_the_void_Å": 1.4, "at_the_start": {"neighbours": {"Ni": {"count": 5, "shortest_Å": 2.45, "mean_Å": 2.63}, "W": {"count": 8, "shortest_Å": 2.7, "mean_Å": 2.91}}, "charge_e": 0.18, "volume_Å³": 15.7, "moment_μB": 0.0}, "host_atoms_displaced_over_1_Å_at_the_start": {"Ni": 1}, "rise_in_the_cell's_pressure_on_insertion_GPa": 3.54, "estimated_change_at_a_relaxed_volume_eV": {"solution_energy": -0.19, "barrier": -0.15}, "at_the_top": {"neighbours": {"Ni": {"count": 5, "shortest_Å": 2.37, "mean_Å": 2.59}, "W": {"count": 6, "shortest_Å": 2.58, "mean_Å": 2.8}}, "charge_e": 0.06, "volume_Å³": 15.7, "moment_μB": 0.0, "atoms_near": "Ni -2.29 -0.63 -0.13; Ni 0.25 -2.30 0.91; Ni -1.39 1.77 -1.06; W 2.02 -1.23 -1.04; W 1.59 1.82 1.08; W -1.38 1.54 1.66; Ni 1.11 1.92 -1.48; W -0.64 -2.07 -1.66; Ni -1.42 -1.20 2.28; W 0.80 -0.02 2.92; W 0.22 0.05 -3.17; Ni -2.21 -0.03 -2.42; Ni -0.18 3.37 0.27; Ni 3.22 -0.08 1.45"}, "moving_most_across_the_top": "Ni, 6.2 Å from the guest", "at_the_end": {"neighbours": {"Ni": {"count": 8, "shortest_Å": 2.41, "mean_Å": 2.64}, "W": {"count": 5, "shortest_Å": 2.7, "mean_Å": 2.85}}, "charge_e": 0.26, "volume_Å³": 15.1, "moment_μB": 0.0}, "jump_Å": 3.17, "neighbours_left_behind": 6, "other_atoms_that_moved_over_1_Å": ["Ni 3.1", "W 2.8", "Ni 2.7", "Ni 2.7", "W 2.4"], "band": [[0.0, 0.0], [0.1, 0.34], [0.4, 1.24], [0.7, 1.66], [1.4, 2.5], [1.9, 2.75], [2.1, 2.38], [2.6, 1.9], [3.0, 1.48], [3.1, 1.33], [3.2, 1.33]], "band's_warnings": ["neb_end_point"], "other_bands'_tops_eV": ["3.33", "3.46 (unfinished)", "3.81 (unfinished)", "4.35 (unfinished)"], "moved_with_spin": false, "rise_in_the_cell's_pressure_from_start_to_top_GPa": 1.25}}, {"cell": 2, "took_the_site_of_a_host_atom": "Ni", "solution_energy_eV": {"r²SCAN": 0.26, "PBEsol": 0.14, "RPBE": 0.4}, "barrier_eV": {"r²SCAN": 1.39, "PBEsol": 1.39, "RPBE": 1.25}, "top_over_the_element_eV": {"r²SCAN": 1.65, "PBEsol": 1.53, "RPBE": 1.65}, "end_over_start_eV": {"r²SCAN": -0.2, "PBEsol": -0.18, "RPBE": -0.25}, "log10_of_the_hop's_rate_per_s": {"100 °C": {"r²SCAN": -5.9, "PBEsol": -5.9, "RPBE": -4.0, "spread": 1.9}, "400 °C": {"r²SCAN": 2.7, "PBEsol": 2.7, "RPBE": 3.8, "spread": 1.1}}, "in_r²SCAN": {"start's_distance_from_the_void_Å": 2.0, "at_the_start": {"neighbours": {"Ni": {"count": 4, "shortest_Å": 2.59, "mean_Å": 2.68}, "W": {"count": 9, "shortest_Å": 2.71, "mean_Å": 2.95}}, "charge_e": 0.12, "volume_Å³": 16.7, "moment_μB": 0.0, "atoms_near": "Ni 0.49 -2.49 -0.48; Ni -1.54 1.98 0.67; Ni 0.92 2.44 0.46; W -1.86 -1.90 0.52; W 0.63 -1.55 2.17; W -0.74 2.03 -1.70; W 2.24 1.09 -1.17; Ni -1.09 -1.67 -2.09; W 2.73 -0.05 1.26; W 0.29 1.41 2.69; W 1.41 -1.21 -2.51; W -2.07 0.15 2.37; W -2.71 0.31 -1.74"}, "host_atoms_displaced_over_1_Å_at_the_start": {"Ni": 3, "W": 1}, "rise_in_the_cell's_pressure_on_insertion_GPa": 3.42, "estimated_change_at_a_relaxed_volume_eV": {"solution_energy": -0.18, "barrier": -0.07}, "at_the_top": {"neighbours": {"Ni": {"count": 5, "shortest_Å": 2.5, "mean_Å": 2.68}, "W": {"count": 8, "shortest_Å": 2.65, "mean_Å": 2.98}}, "charge_e": 0.17, "volume_Å³": 16.5, "moment_μB": 0.0, "atoms_near": "Ni -1.43 1.22 1.65; Ni 0.46 -2.45 0.22; Ni -1.16 -1.79 -1.46; W 2.39 1.07 -0.41; Ni 0.82 2.32 1.19; W -1.99 -1.54 1.14; W 1.58 -1.38 -1.87; W -1.23 2.51 -0.31; W -2.72 0.27 -1.04; W 0.41 -1.28 2.74; Ni 1.21 1.04 -2.61; W 2.68 -0.09 2.00; W -1.04 0.07 -3.28; Ni 1.05 3.13 -1.28"}, "moving_most_across_the_top": "Ni, 2.5 Å from the guest", "at_the_end": {"neighbours": {"Ni": {"count": 7, "shortest_Å": 2.45, "mean_Å": 2.72}, "W": {"count": 6, "shortest_Å": 2.65, "mean_Å": 2.92}}, "charge_e": 0.18, "volume_Å³": 16.4, "moment_μB": 0.0}, "jump_Å": 2.29, "neighbours_left_behind": 6, "other_atoms_that_moved_over_1_Å": ["Ni 2.6", "W 2.4"], "band": [[0.0, 0.0], [0.1, 0.15], [0.5, 0.87], [0.7, 1.4], [1.2, 1.29], [1.5, 1.27], [1.7, 1.23], [1.8, 0.6], [1.9, 0.12], [2.2, -0.18], [2.3, -0.2]], "other_bands'_tops_eV": ["2.75", "3.03 (unfinished)", "3.32 (unfinished)", "3.82 (unfinished)"], "moved_with_spin": false, "rise_in_the_cell's_pressure_from_start_to_top_GPa": 0.65}}, {"cell": 3, "took_the_site_of_a_host_atom": "Ni", "doubts": ["Some of these results are doubtful; see the notes after them."], "solution_energy_eV": {"r²SCAN": 0.87, "PBEsol": 0.94, "RPBE": 0.97}, "barrier_eV": {"r²SCAN": 1.32, "PBEsol": 1.37, "RPBE": 1.23}, "top_over_the_element_eV": {"r²SCAN": 2.19, "PBEsol": 2.31, "RPBE": 2.21}, "end_over_start_eV": {"r²SCAN": 0.62, "PBEsol": 0.6, "RPBE": 0.6}, "log10_of_the_hop's_rate_per_s": {"100 °C": {"r²SCAN": -4.9, "PBEsol": -5.7, "RPBE": -3.8, "spread": 1.9}, "400 °C": {"r²SCAN": 3.3, "PBEsol": 2.9, "RPBE": 3.9, "spread": 1.0}}, "in_r²SCAN": {"start's_distance_from_the_void_Å": 4.1, "at_the_start": {"neighbours": {"Ni": {"count": 6, "shortest_Å": 2.34, "mean_Å": 2.6}, "W": {"count": 7, "shortest_Å": 2.82, "mean_Å": 2.94}}, "charge_e": 0.26, "volume_Å³": 15.6, "moment_μB": 0.0, "atoms_near": "Ni 1.15 0.79 -1.88; Ni -0.74 -0.73 2.23; Ni -1.55 1.97 0.51; Ni 1.73 -0.95 1.77; Ni 2.01 -1.40 -1.03; W -0.87 -2.64 0.48; W -2.75 -0.39 0.56; W 0.37 1.58 2.41; Ni -1.99 0.00 -2.12; W -0.20 -1.79 -2.30; W 2.76 0.86 0.46; W 0.83 2.95 0.08; W -0.89 2.27 -1.92; Ni 1.57 -3.05 0.72"}, "host_atoms_displaced_over_1_Å_at_the_start": {"Ni": 2}, "rise_in_the_cell's_pressure_on_insertion_GPa": 4.36, "estimated_change_at_a_relaxed_volume_eV": {"solution_energy": -0.28, "barrier": -0.12}, "at_the_top": {"neighbours": {"Ni": {"count": 5, "shortest_Å": 2.46, "mean_Å": 2.63}, "W": {"count": 7, "shortest_Å": 2.8, "mean_Å": 2.98}}, "charge_e": 0.28, "volume_Å³": 16.8, "moment_μB": 0.0}, "moving_most_across_the_top": "Ni, 4.2 Å from the guest", "at_the_end": {"neighbours": {"Ni": {"count": 6, "shortest_Å": 2.36, "mean_Å": 2.5}, "W": {"count": 7, "shortest_Å": 2.66, "mean_Å": 2.98}}, "charge_e": 0.23, "volume_Å³": 14.8, "moment_μB": 0.0}, "jump_Å": 2.12, "neighbours_left_behind": 6, "other_atoms_that_moved_over_1_Å": ["Ni 3.1", "Ni 2.6", "Ni 2.5"], "band": [[0.0, 0.0], [0.1, 0.22], [0.2, 0.51], [0.3, 1.03], [0.4], [0.5, 1.14], [0.8, 1.04], [1.3, 1.1], [1.7, 1.36], [2.1, 0.9], [2.1, 0.73]], "other_bands'_tops_eV": ["1.52", "1.52", "1.68 (to no well)", "2.30 (unfinished)", "3.06 (unfinished)"], "moved_with_spin": false, "rise_in_the_cell's_pressure_from_start_to_top_GPa": 0.87}, "notes_on_the_results": {"doubts": ["The motion across the top is chiefly that of other atoms, so the barrier of the hopping atom's own step may differ."]}}, {"cell": 3, "took_the_site_of_a_host_atom": "Ni", "solution_energy_eV": {"r²SCAN": 0.52, "PBEsol": 0.57, "RPBE": 0.69}, "barrier_eV": {"r²SCAN": 2.3, "PBEsol": 2.25, "RPBE": 1.97}, "top_over_the_element_eV": {"r²SCAN": 2.82, "PBEsol": 2.82, "RPBE": 2.66}, "end_over_start_eV": {"r²SCAN": 0.98, "PBEsol": 1.06, "RPBE": 0.78}, "log10_of_the_hop's_rate_per_s": {"100 °C": {"r²SCAN": -18.2, "PBEsol": -17.5, "RPBE": -13.7, "spread": 4.5}, "400 °C": {"r²SCAN": -4.1, "PBEsol": -3.7, "RPBE": -1.6, "spread": 2.5}}, "in_r²SCAN": {"start's_distance_from_the_void_Å": 1.6, "at_the_start": {"neighbours": {"Ni": {"count": 9, "shortest_Å": 2.5, "mean_Å": 2.73}, "W": {"count": 6, "shortest_Å": 2.9, "mean_Å": 3.0}}, "charge_e": 0.37, "volume_Å³": 15.8, "moment_μB": 0.0, "atoms_near": "Ni -1.84 1.56 -0.68; Ni 0.03 0.52 2.54; Ni 0.04 -1.86 -1.81; Ni 0.52 1.94 -1.66; Ni 2.16 0.41 1.48; Ni -1.18 0.03 -2.48; Ni 1.42 0.05 -2.48; W 0.95 -1.76 2.09; W -2.39 -1.52 -0.63; W 2.40 -1.53 -0.60; Ni -0.04 -2.94 0.32; W 0.45 2.85 0.69; Ni -2.03 1.45 1.74; W -1.94 -1.19 2.04; W 2.99 1.09 -0.72"}, "host_atoms_displaced_over_1_Å_at_the_start": {"Ni": 2}, "rise_in_the_cell's_pressure_on_insertion_GPa": 4.09, "estimated_change_at_a_relaxed_volume_eV": {"solution_energy": -0.25, "barrier": -0.13}, "at_the_top": {"neighbours": {"Ni": {"count": 6, "shortest_Å": 2.34, "mean_Å": 2.63}, "W": {"count": 4, "shortest_Å": 2.59, "mean_Å": 2.75}}, "charge_e": 0.21, "volume_Å³": 15.8, "moment_μB": 0.0, "atoms_near": "Ni 1.57 1.11 -1.33; Ni 1.21 1.30 1.68; Ni -0.89 1.96 -1.37; Ni -1.12 2.11 1.00; W -1.59 -1.17 -1.69; W -1.52 -0.87 1.97; W 2.25 -1.03 1.12; Ni 1.07 -2.48 -0.58; Ni 1.02 -1.17 -2.65; W -2.94 0.87 -0.24; Ni 0.12 -2.65 1.70; Ni 0.72 -0.67 3.22; Ni -0.08 0.81 -3.29; Ni 3.27 1.14 0.56"}, "moving_most_across_the_top": "W, 2.6 Å from the guest", "at_the_end": {"neighbours": {"Ni": {"count": 7, "shortest_Å": 2.52, "mean_Å": 2.74}, "W": {"count": 7, "shortest_Å": 2.75, "mean_Å": 2.97}}, "charge_e": 0.26, "volume_Å³": 16.2, "moment_μB": 0.0}, "jump_Å": 2.55, "neighbours_left_behind": 7, "other_atoms_that_moved_over_1_Å": ["Ni 2.6", "W 2.3", "Ni 2.1", "Ni 2.0", "W 1.1"], "band": [[0.0, 0.0], [0.2, 0.31], [0.6, 1.08], [0.9, 1.82], [1.2, 2.28], [1.6, 2.44], [1.9, 2.18], [2.2, 1.76], [2.4, 1.44], [2.5, 1.02]], "other_bands'_tops_eV": ["2.53", "2.65 (unfinished)", "2.81 (unfinished)", "3.84 (unfinished)", "4.35 (unfinished)"], "moved_with_spin": false, "rise_in_the_cell's_pressure_from_start_to_top_GPa": 0.98}}], "run_times": ["a search for paths on the learned potential PET-MAD-S 1.6 (101 atoms): 5,549 s on 16 vCPUs (AMD EPYC).", "r²SCAN relaxations and elastic bands in our DFT code, for a guest in a void, 18 runs (101 atoms): 31 to 85 s each on one H100.", "searches for saddles and their ends with a learned potential, and not DFT, 8 runs (101 atoms): 7 to 101 s each on one shared H100.", "a search for paths on the learned potential PET-MAD-S 1.6, 2 runs (101 atoms): 1,835 to 2,168 s each on 4 vCPUs (AMD EPYC).", "searches for lower electronic states, and single points in r²SCAN, PBEsol and RPBE, in our DFT code, 7 runs (100 to 101 atoms): 49 to 155 s each on one H100.", "r²SCAN relaxation of an element's crystal in our DFT code (2 atoms): 33 s on 8 vCPUs (AMD EPYC).", "PBEsol relaxation of an element's crystal in our DFT code (2 atoms): 26 s on 8 vCPUs (AMD EPYC).", "RPBE relaxation of an element's crystal in our DFT code (2 atoms): 28 s on 8 vCPUs (AMD EPYC).", "searches for lower electronic states, and single points in r²SCAN, PBEsol and RPBE, in our DFT code, 2 runs (100 atoms): 46 to 49 s each on one H200."]}